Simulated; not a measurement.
{"formula": "BaSrVS4", "space_group": "P2_1/m", "property": "phonon spectrum", "method": {"name": "harmonic phonons by finite displacements in r²SCAN+rVV10", "program": "The DFT code for the forces and phonopy 4.13 for the interpolation, with our own scripts for the force constants and sums", "known_error": "In our tests of r²SCAN on magnetic insulators, mostly with a U, the highest optical frequency at Γ, without any longitudinal shift, was typically 1% from the measured one and at worst 35% (17 crystals), and the entropy, which lacks the spins' part, up to 22% too low (4)."}, "notes": ["The force constants are from frozen waves at 8 distinct wavevectors, on a superlattice that is at least 13 Å across. The softest waves were calculated again with more k-points.", "Its magnetic state has less symmetry than its space group, as has any distortion that comes with it, which can split modes, and where it makes two kinds of one named point, the softer is listed.", "The band gap in r²SCAN+rVV10 is too small for Born charges, so the LO–TO splitting is left out near Γ, and the top of each band of modes may be too low. So may the highest frequency, and any gap between the bands may be too wide or not be real.", "The sums over the modes are given whether or not the crystal survives to each temperature, and leave out anharmonicity, thermal expansion and the spins' part.", "An instability between the calculated wavevectors could be missed, as could a weak one to a uniform strain.", "The Debye temperature is that of a Debye spectrum with the same mean frequency, and can lie far from the usual one, which rests on the sound waves.", "The dispersion's lines are in the reciprocal axes of the conventional cell, and run from Γ up to the wave that doubles the primitive cell. A point with * is interpolated, which is least sure for the lowest branches, and can make a real mode imaginary. The moments make some equivalent directions unlike. Each line is only one of those, and its indices don't say which. Without the LO–TO splitting, its longitudinal modes may be too low at ζ = 0, and any interpolated point is less sure.", "Wavevectors q are in the reciprocal axes of the conventional cell.", "The remaining notes are on the crystal's structure and ground state.", "r²SCAN+rVV10 can choose the wrong magnetic order, or give one to a crystal that really has none."], "caution": "Some of these results are doubtful; see the notes after them.", "values": {"has_imaginary_modes": false, "highest_frequency_cm-1": 488, "optical_frequencies_at_gamma_cm-1": [36, 57, 64, 67, 71, 80, 86, 90, 104, 105, 112, 120, 120, 134, 135, 139, 141, 146, 148, 148, 153, 156, 158, 168, 178, 189, 189, 202, 214, 244, 251, 334, 392, 416, 416, 440, 443, 472, 478], "frequencies_at_zone_boundary_cm-1": {"q = (1/2, 0, 1/2)": [25, 33, 41, 42, 51, 56, 80, 82, 82, 92, 95, 99, 100, 102, 115, 122, 130, 132, 134, 138, 140, 145, 149, 161, 163, 168, 168, 178, 187, 191, 207, 212, 241, 243, 344, 346, 416, 420, 441, 456, 481, 483], "q = (1/2, 0, 0)": [27, 31, 58, 64, 65, 70, 72, 77, 77, 83, 96, 96, 98, 106, 118, 122, 128, 130, 131, 131, 139, 147, 148, 160, 163, 166, 167, 178, 186, 192, 202, 216, 234, 242, 346, 352, 417, 419, 444, 445, 479, 488], "q = (0, 1/2, 0)": [35, 42, 56, 57, 66, 66, 70, 74, 81, 84, 93, 95, 98, 102, 123, 123, 132, 133, 142, 143, 148, 149, 156, 156, 165, 169, 184, 192, 194, 197, 205, 207, 230, 231, 341, 342, 433, 437, 441, 451, 461, 468], "q = (0, 0, 1/2)": [39, 42, 42, 50, 54, 65, 72, 75, 82, 84, 94, 95, 102, 104, 118, 122, 128, 133, 139, 143, 147, 148, 151, 154, 156, 159, 169, 178, 187, 191, 205, 207, 242, 247, 349, 355, 413, 420, 444, 448, 474, 485], "q = (1/2, 1/2, 1/2)": [46, 51, 60, 62, 70, 72, 76, 77, 80, 84, 91, 92, 100, 101, 118, 120, 132, 132, 134, 139, 149, 151, 156, 164, 172, 173, 186, 189, 192, 194, 209, 210, 226, 227, 325, 327, 437, 446, 449, 456, 464, 465], "q = (0, 1/2, 1/2)": [47, 52, 61, 62, 64, 66, 78, 78, 87, 87, 90, 96, 97, 97, 123, 123, 127, 129, 141, 142, 147, 148, 158, 161, 164, 170, 189, 191, 195, 195, 204, 205, 227, 227, 334, 337, 424, 434, 445, 454, 465, 473], "q = (1/2, 1/2, 0)": [52, 52, 63, 65, 70, 73, 76, 78, 82, 83, 97, 97, 100, 102, 121, 121, 125, 126, 131, 134, 153, 153, 161, 165, 170, 174, 186, 189, 191, 196, 205, 209, 224, 224, 329, 329, 437, 439, 451, 451, 466, 467]}, "dispersion_cm-1": {"(ζ, 0, 0)": {"ζ = 0": [0, 0, 0, 36, 57, 64, 67, 71, 80, 86, 90, 105, 105, 112, 120, 120, 134, 135, 139, 141, 146, 148, 148, 153, 156, 158, 168, 178, 189, 189, 202, 214, 244, 251, 334, 392, 416, 416, 440, 443, 472, 478], "ζ = 1/4*": [18, 34, 38, 44, 61, 63, 67, 74, 81, 84, 91, 101, 105, 113, 119, 122, 129, 130, 134, 135, 143, 145, 150, 158, 160, 163, 167, 178, 188, 192, 201, 215, 241, 245, 336, 375, 416, 418, 442, 445, 476, 484], "ζ = 1/2": [27, 31, 58, 64, 65, 70, 72, 77, 77, 83, 96, 96, 98, 106, 118, 122, 128, 130, 131, 131, 139, 147, 148, 160, 163, 166, 167, 178, 186, 192, 202, 216, 234, 242, 346, 352, 417, 419, 444, 445, 479, 488]}, "(0, ζ, 0)": {"ζ = 0": [0, 0, 0, 36, 57, 64, 67, 71, 80, 86, 90, 105, 105, 112, 120, 120, 134, 135, 139, 141, 146, 148, 148, 153, 156, 158, 168, 178, 189, 189, 202, 214, 244, 251, 334, 392, 416, 416, 440, 443, 472, 478], "ζ = 1/4*": [18, 30, 42, 54, 63, 64, 70, 71, 80, 83, 85, 99, 103, 112, 121, 122, 132, 136, 141, 142, 147, 150, 151, 154, 158, 165, 176, 181, 191, 193, 202, 212, 238, 244, 333, 368, 424, 433, 440, 445, 466, 474], "ζ = 1/2": [35, 42, 56, 57, 66, 66, 70, 74, 81, 84, 93, 95, 98, 102, 123, 123, 132, 133, 142, 143, 148, 149, 156, 156, 165, 169, 184, 192, 194, 197, 205, 207, 230, 231, 341, 342, 433, 437, 441, 451, 461, 468]}, "(0, 0, ζ)": {"ζ = 0": [0, 0, 0, 36, 57, 64, 67, 71, 80, 86, 90, 105, 105, 112, 120, 120, 134, 135, 139, 141, 146, 148, 148, 153, 156, 158, 168, 178, 189, 189, 202, 214, 244, 251, 334, 392, 416, 416, 440, 443, 472, 478], "ζ = 1/4*": [22, 27, 38, 47, 58, 62, 70, 71, 73, 88, 92, 103, 104, 107, 118, 121, 130, 134, 140, 141, 147, 148, 149, 154, 156, 158, 168, 178, 187, 191, 204, 212, 243, 249, 338, 376, 414, 419, 442, 447, 473, 481], "ζ = 1/2": [39, 42, 42, 50, 54, 65, 72, 75, 82, 84, 94, 95, 102, 104, 118, 122, 128, 133, 139, 143, 147, 148, 151, 154, 156, 159, 169, 178, 187, 191, 205, 207, 242, 247, 349, 355, 413, 420, 444, 448, 474, 485]}}, "density_of_states": {"bin_width_cm-1": 25, "percent_of_modes": [0, 5, 12, 12, 9, 14, 11, 8, 5, 5, 0, 0, 0, 4, 1, 0, 2, 6, 4, 2]}, "mean_frequency_cm-1": 184, "mean_frequency_by_element_cm-1": {"Ba": 79, "Sr": 102, "V": 279, "S": 208}, "debye_temperature_of_the_mean_frequency_K": 354, "widest_gap_cm-1": 74, "branch_groups": [{"branches": 32, "range_cm-1": [0, 216], "kinetic_energy_percent": {"S": 53, "Ba": 19, "Sr": 19}}, {"branches": 2, "range_cm-1": [224, 251], "kinetic_energy_percent": {"S": 89}}, {"branches": 2, "range_cm-1": [325, 392], "kinetic_energy_percent": {"S": 97}}, {"branches": 6, "range_cm-1": [413, 488], "kinetic_energy_percent": {"S": 54, "V": 46}}], "zero_point_energy_meV_per_atom": 34.3, "vibrational_free_energy_meV_per_atom": {"50 K": 33, "100 K": 29, "200 K": 8, "298 K": -23, "600 K": -160, "1000 K": -401}, "vibrational_entropy_J_per_K_mol_atoms": {"50 K": 4.8, "100 K": 13.1, "200 K": 25.9, "298 K": 34.6, "600 K": 51.3, "1000 K": 63.8}, "isochoric_heat_capacity_J_per_K_mol_atoms": {"50 K": 8.4, "100 K": 15.5, "200 K": 20.9, "298 K": 22.8, "600 K": 24.4, "1000 K": 24.7}, "isochoric_specific_heat_at_298_K_J_per_g_K": 0.396, "mean_on_site_force_constant_N_per_m": {"Ba": 58, "Sr": 66, "V": 314, "S": 107}, "rms_displacement_along_one_axis_at_298_K_Å": {"Ba": 0.118, "Sr": 0.13, "V": 0.105, "S": 0.13}, "rms_displacement_along_one_axis_at_0_K_Å": {"Ba": 0.042, "Sr": 0.049, "V": 0.045, "S": 0.06}, "rms_displacement_by_axis_at_298_K_Å": {"Ba": {"a": 0.127, "b": 0.123, "c": 0.099}, "Sr": {"a": 0.115, "b": 0.162, "c": 0.103}, "V": {"a": 0.104, "b": 0.11, "c": 0.098}, "S": {"a": 0.127, "b": 0.144, "c": 0.118}}}, "structure": {"cell": {"a": 6.709, "b": 6.574, "c": 8.678, "beta": 108.63}, "sites": [["Ba", "2e", 0.213, 0.25, 0.4254], ["Sr", "2e", 0.2781, 0.25, 0.9527], ["V", "2e", 0.7135, 0.25, 0.8028], ["S", "2e", 0.8899, 0.25, 0.0634], ["S", "2e", 0.9149, 0.25, 0.6432], ["S", "4f", 0.5073, 0.0054, 0.2546]], "relaxed_in": "r²SCAN+rVV10", "starting_structure": "a calculated one from the Alexandria database"}, "ground_state": {"method": "r²SCAN+rVV10", "program": "dft", "energy_above_hull_meV_per_atom": 41, "magnetic_order": "ferromagnetic", "kind_of_order_is_decided_in_this_method": false}, "notes_on_the_results": {"notes": ["With so small a gap the electrons are smeared by 0.15 eV, as a metal's are, which can put some of them across it.", "The zone's boundary is listed only where a wave doubles the cell. The softest mode there has 43% of its kinetic energy on Ba, 30% on S, 14% on Sr and 13% on V.", "The forces are those of its calculated ferromagnetic order at 0 K.", "The remaining notes are on the crystal's structure and ground state.", "The magnetic order is undecided, since an order that lay near or below parallel spins in rougher runs has no final run on this structure.", "A distortion to a lower symmetry strains the crystal by up to 0.5% and shifts atoms by up to 0.03 Å, which is averaged out in the structure that is given.", "Calculated moments can open a gap as narrow as this crystal's in one that is really a metal, as r²SCAN's do in TaSe₂, though a real gap may also be wider."]}, "run_times": {"this_property": ["r²SCAN+rVV10 single point, 254 runs (spin-polarised): from 41 s (14 atoms, 128 k-points) to 6.3 min (28 atoms, 144 k-points) on 16 vCPUs (AMD EPYC), summing to 12 h.", "phonopy, phonon spectrum and thermal properties from given force constants (14 atoms): 2 s on 4 vCPUs (Intel Xeon).", "phonopy, phonon density of states from given force constants (14 atoms): 3 s on 4 vCPUs (Intel Xeon).", "phonopy, phonon dispersion from given force constants (14 atoms): 2 s on 4 vCPUs (Intel Xeon).", "Together these used 194 vCPU-hours."]}}